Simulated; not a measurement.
{"reaction": "[Ru(C₆H₄O₂)(H₂O)₄]⁺ + e⁻ ⇌ [Ru(C₆H₄O₂)(H₂O)₄]", "what": "Reduction of Ru(III) with 1 × catecholate, at a net charge of +1, to Ru(II), with no proton", "ligand": {"name": "catecholate", "as_a_neutral_molecule": "C₆H₆O₂", "SMILES_without_its_movable_protons,_and_with_its_donors_numbered": "[O-:1]c1ccccc1[O-:2]"}, "about": "An equilibrium in water at 25 °C and infinite dilution, of the sort that decides what wet etches, cleans and polishes dissolve and keep in solution. A complex here has one central atom, and is given in its lowest form found, with whatever number of bound waters that has. Ions and ligands are crossed to fill series, so many of these species would really precipitate, polymerise or react further, or form too slowly to be seen, and none of that is considered.", "series": ["Reduction of M(III) with 1 × catecholate, at a net charge of +1, to M(II), with no proton", "Reduction of Ru(III) with 1 × L, at a net charge of +1, to Ru(II), with no proton", "Reduction of Ru(III) with n × catecholate, at a net charge of +3 − 2n, to Ru(II), with no proton", "Reduction of Ru(III) with 1 × catecholate, at a net charge of q, to Ru(II), with no proton"], "method": {"solvent": "There are two models of the water, both inside a continuum. The fuller one gives each solute 12 explicit outer waters, beyond any that are bound to its centre. The other has no outer waters. The continuum has no hydrogen bonds, and hydrates small or highly charged ions too weakly, so without outer waters a reaction that neutralises charge is often too favourable by many powers of ten.", "structures": "The learned potential OrbMol-v2, with a cheap continuum and corrections from DFT, searched the number of bound waters, the donors, the protons' places, the shape and the conformation. The lowest forms were then relaxed in B3LYP-D4 by PySCF, in C-PCM water with SMD's radii, with def2-SVP on H to F, def2-TZVP on heavier atoms (less the main groups' f functions), and diffuse functions on N, chalcogens and halogens. They were ranked by their free energy in ωB97M-V, the main method, less 8 kJ/mol for each bound water, which is our estimate of its gain from outer waters. The lowest was given outer waters, as were any close second and any likely form with one or two more bound waters, which may last only among outer ones. The lowest of those was then taken, by that method and the potential's vibrations, or by DFT's own where those were in doubt. It's used in every method. The model with no outer waters uses the form from which that cluster was begun, which needn't be its own lowest. Except under its clusters, a species is described below as it is with no outer waters.", "outer_waters": "The learned potential searched about 250 arrangements of the outer waters on that form, and B3LYP-D4 relaxed the whole of the likeliest cluster in which the solute keeps its protons and ligands. Its vibrations are from one-sided differences of DFT's forces, less the potential's estimate of their anharmonic error. A solute X has the chemical potential of X(H₂O)₁₂, less that of (H₂O)₁₂ at a twelfth of the liquid's concentration. One minimum so stands for the liquid's many arrangements. Bound waters may come off as it relaxes, which leaves more than 12 outer ones, and those further ones are subtracted at water's own chemical potential. The solute's conformation isn't searched again among the waters, so it may keep an inner hydrogen bond that they would really open. A free ligand, or an ion with only water's ligands, usually has the mean of two or three independent searches. Any CCSD(T) value with outer waters is ωB97M-V's, plus what CCSD(T) changes in the reaction without them, in which each proton is for this counted as H₃O⁺ less H₂O. There is none if a species has another form among the waters.", "free_energies": "All methods share the terms for nuclear motion: a rigid rotor with B3LYP-D4's unscaled harmonic vibrations, from differences of its forces, with Grimme's free-rotor entropy for modes under about 100 cm⁻¹. Small imaginary wavenumbers, which waters' nearly free turns often give, count as real. The terms include the spin's multiplicity and the symmetry number, which for a complex and its clusters is that of its donors on the nearest ideal polyhedron, halved if it's chiral and its ligand isn't. A linear complex has the whole molecule's, if that is larger. Other forms, conformers and orbital degeneracy aren't counted. Solutes are at 1 mol/L, and water is the pure liquid.", "energies": "Final energies are single points by PySCF, in the def2-TZVPD basis with density fitting, in SMD's continuum of water at 25 °C, with SMD18's radii for Br and I and at least 2 Å for each metal. Elements past Kr have def2's scalar-relativistic core potentials, and there is no other relativity, no spin–orbit coupling and no counterpoise correction. The second continuum is C-PCM, with 1.2 times the van der Waals radii (1.32 Å for H, and at least 2.4 Å for metals) and no surface tensions. The values in a vacuum are on the same structures. There most ions with two or more negative charges don't bind their last electrons, which only the basis holds in. Open shells are unrestricted. Several fillings of the centre's open shell were tried where its levels lie close. ", "water": "With outer waters, a water molecule's chemical potential is the step from (H₂O)₁₂ to (H₂O)₁₃, by the means of about 16 searches of each. Without them, it's that of one molecule in the continuum, at 55.34 mol/L.", "protons": "With outer waters, the proton's chemical potential is calculated, as the step from (H₂O)₁₂ to H⁺(H₂O)₁₂. Without them it isn't calculated: its hydration free energy is −1112.5 kJ/mol, which Tissandier and colleagues derived from measurements (as given by Kelly, Cramer and Truhlar, J. Phys. Chem. B 111, 408).", "electrons": "The electron is at the standard hydrogen electrode, with H₂ gas at 1 bar calculated in the same method.", "properties": "Charges, spins and Wiberg's bond orders are of ωB97M-V's orbitals in SMD, in intrinsic atomic orbitals that are built on the free atoms' Hartree–Fock orbitals. The frontier levels are that calculation's too, where the lowest empty one is often a diffuse state, and the dipole is about the centre of mass.", "tests": "Of 464 species that were searched again with twice the starts, 13 came out over 14 kJ/mol lower with outer waters, which is 2.5 powers of ten in a constant, and 13 as much higher. The largest fall was 25 kJ/mol. Of 925 searches of outer waters on ions that had several, 1 ended over 25 kJ/mol above their middle one, or the lower of two. Such a stray is left out, but wouldn't be noticed in a complex with a ligand, which nearly always has only one. In 189 reactions with no outer waters, ωB97M-V/def2-QZVPPD was 2.9 kJ/mol from the main method on average (4.2% of their free energies' mean size). In 189 reactions with no outer waters, ωB97M-V by Psi4 was 0.9 kJ/mol from the main method on average (1.3% of their free energies' mean size).", "runs": "The runs below include those on rival forms, whose warnings needn't apply to the forms that are used."}, "results": [{"model": "with 12 outer waters", "equation": "[Ru(C₆H₄O₂)(H₂O)₄]⁺ + e⁻ ⇌ [Ru(C₆H₄O₂)(H₂O)₄]", "known_error": "Against 76 potentials that were measured, or follow from measured constants, ωB97M-V's values with 12 outer waters were 0.20 V off on average (34% of their mean size), with a mean error of +0.12. The other methods' average misses were: PBE0-D3(BJ) 0.19, r²SCAN-D4 0.31, CCSD(T) 0.08 (on 12). Between like-charged cases that differ only in the ion or the ligand, the 104 changes were off by 35% of their measured mean size, and 96% of the 83 of 0.2 V or more had the right sign. Within one oxidation state, the 46 changes were off by 14% of their measured mean size, and 100% of the 35 of 0.2 V or more had the right sign. The check of ωB97M-V, whose marks were 0.3 V, 50% and 85%, was passed. For the 4 with this case's charges, the mean error was +0.19. For the 5 with this ion, the mean error was +0.05, with a standard deviation of 0.07. Too few have this ligand to give an error for those.", "scatter": "Independent searches of one solute's outer waters scatter by about 6 kJ/mol, which here is a standard deviation of about 0.08 in the value.", "standard potential against the hydrogen electrode, in V": {"ωB97M-V": -0.11, "PBE0-D3(BJ)": -0.24, "r²SCAN-D4": -0.65}, "agreement": "The 3 methods agree in sign, and span 0.54, or 491% of ωB97M-V's value. They share the structures and the model of the water, whose errors aren't in that spread."}, {"model": "with no outer waters", "equation": "[Ru(C₆H₄O₂)(H₂O)₄]⁺ + e⁻ ⇌ [Ru(C₆H₄O₂)(H₂O)₄]", "known_error": "Against 76 potentials that were measured, or follow from measured constants, ωB97M-V's values with no outer waters were 0.47 V off on average (83% of their mean size), with a mean error of +0.43. The other methods' average misses were: PBE0-D3(BJ) 0.36, r²SCAN-D4 0.27, LC-ωPBE-D3(BJ) 0.44, CCSD(T) 0.29 (on 12). Between like-charged cases that differ only in the ion or the ligand, the 104 changes were off by 29% of their measured mean size, and 99% of the 83 of 0.2 V or more had the right sign. Within one oxidation state, the 46 changes were off by 18% of their measured mean size, and 100% of the 35 of 0.2 V or more had the right sign. The check of ωB97M-V, whose marks were 0.3 V, 50% and 85%, was missed. For the 4 with this case's charges, the mean error was +0.48. For the 5 with this ion, the mean error was +0.47, with a standard deviation of 0.24. Too few have this ligand to give an error for those.", "standard potential against the hydrogen electrode, in V": {"ωB97M-V": -0.05, "PBE0-D3(BJ)": -0.46, "r²SCAN-D4": -0.78, "LC-ωPBE-D3(BJ)": -0.32}, "agreement": "The 4 methods agree in sign, and span 0.73. They share the structures and the model of the water, whose errors aren't in that spread.", "in_another_continuum": {"ωB97M-V in C-PCM": 0.01}}], "free_energy's_parts_kJ_per_mol, with H₂ as the reductant": {"ωB97M-V energy in a vacuum": 986.0, "ωB97M-V SMD solvation": 159.5, "the protons' cited hydration": -1112.5, "B3LYP-D4 nuclear motion, with spin and symmetry": -27.7, "total with no outer waters": 5.3, "ωB97M-V change to the model with outer waters": 5.3, "total with 12 outer waters": 10.5}, "species": [{"species": "[Ru(C₆H₄O₂)(H₂O)₄]⁺", "spin": "doublet", "spins_tried": ["doublet"], "ωB97M-V_⟨S²⟩": 0.755, "coordination_number": 6, "shape": "octahedral", "opposite_each_other": ["H₂O and H₂O", "H₂O and phenolic O of C₆H₄O₂", "H₂O and phenolic O of C₆H₄O₂"], "bonds_to_the_centre": [{"donor": "phenolic O of C₆H₄O₂", "B3LYP-D4_lengths_Å": [1.986, 1.988], "ωB97M-V_bond_orders": [0.62, 0.61]}, {"donor": "H₂O", "B3LYP-D4_lengths_Å": [2.086, 2.086, 2.14, 2.142], "ωB97M-V_bond_orders": [0.34, 0.34, 0.27, 0.27]}], "ωB97M-V_charges_e": {"Ru": 1.28, "C₆H₄O₂": -1.07, "H₂O, on average": 0.2}, "ωB97M-V_spin_on_the_centre": 0.73, "most_positive_proton": {"on": "O", "ωB97M-V_charge_e": 0.445, "B3LYP-D4_bond_length_Å": 0.973}, "ωB97M-V_levels_eV": {"highest filled": -7.537, "lowest empty": -0.99}, "ωB97M-V_dipole_D": 21.63, "ωB97M-V_SMD_solvation_energy_kJ_per_mol": -364.9, "B3LYP-D4_zero_point_energy_kJ_per_mol": 495.7, "symmetry_number": 2, "searched": {"relaxations by the learned potential": 704, "constitutions ranked by DFT": 38, "forms that DFT began to relax": 25}, "other_forms": [{"form": "[Ru(C₆H₅O₂)(OH)(H₂O)₃]⁺", "spin": "doublet", "shape": "octahedral", "donors": {"phenolic OH of C₆H₅O₂": 1, "phenolic O of C₆H₅O₂": 1, "H₂O": 3, "OH": 1}, "the_ligands'_movable_protons_are_on": {"phenolic O, bound to the centre": 1}, "free_energy_above_it_with_no_outer_waters_kJ_per_mol": {"ωB97M-V": 9.9, "PBE0-D3(BJ)": 18.4, "r²SCAN-D4": 23.5, "LC-ωPBE-D3(BJ)": 6.8}}, {"form": "[Ru(C₆H₅O₂)(OH)(H₂O)₄]⁺", "spin": "doublet", "shape": "octahedral", "donors": {"phenolic O of C₆H₅O₂": 1, "H₂O": 4, "OH": 1}, "the_ligands'_movable_protons_are_on": {"phenolic O": 1}, "free_energy_above_it_with_no_outer_waters_kJ_per_mol": {"ωB97M-V": 25.9, "PBE0-D3(BJ)": 34.7, "r²SCAN-D4": 37.2, "LC-ωPBE-D3(BJ)": 28.2}}], "B3LYP-D4_harmonic_wavenumbers_cm⁻¹": "25 98 108 128 135 143 148 155 162 165 197 206 212 261 289 299 318 379 385 399 410 461 499 509 545 549 550 559 570 634 639 704 719 727 759 765 778 812 869 877 955 996 1034 1115 1139 1236 1266 1289 1366 1464 1478 1588 1590 1592 1593 1600 1624 3174 3181 3188 3197 3712 3713 3730 3731 3787 3788 3802 3803", "B3LYP-D4_atoms_Å": "Ru 0.000 0.000 0.000; O -1.215 0.859 -1.319; C -1.461 2.133 -1.006; C -2.289 2.971 -1.773; C -2.492 4.292 -1.373; C -1.876 4.790 -0.209; C -1.051 3.972 0.563; C -0.836 2.639 0.172; O -0.060 1.791 0.855; H -2.761 2.570 -2.674; H -3.136 4.944 -1.970; H -2.045 5.827 0.093; H -0.566 4.345 1.469; O 1.274 -0.844 1.500; O 0.032 -1.876 -1.029; O -1.642 -0.613 1.131; O 1.656 0.578 -1.130; H 1.938 -1.481 1.185; H 1.766 -0.188 2.022; H -0.736 -2.031 -1.604; H 0.104 -2.667 -0.468; H -1.430 -0.873 2.045; H -2.147 -1.352 0.749; H 2.503 0.570 -0.651; H 1.795 0.053 -1.938", "forms_compared_with_outer_waters": {"about": "Each is from its own search, and as DFT left it. Their free energies are by ωB97M-V and the learned potential's vibrations, and are unsure by about 10 kJ/mol. ", "forms": [{"form": "[Ru(C₆H₄O₂)(H₂O)₄]⁺", "spin": "doublet", "shape": "octahedral", "donors": {"phenolic O of C₆H₄O₂": 2, "H₂O": 4}, "free_energy_kJ_per_mol": 0}, {"form": "[Ru(C₆H₅O₂)(OH)(H₂O)₃]⁺", "spin": "doublet", "shape": "octahedral", "donors": {"phenolic OH of C₆H₅O₂": 1, "phenolic O of C₆H₅O₂": 1, "H₂O": 3, "OH": 1}, "the_ligands'_movable_protons_are_on": {"phenolic O, bound to the centre": 1}, "free_energy_kJ_per_mol": 21}]}, "its_clusters_with_outer_waters": [{"hydrogen_bonds_given_to_the_outer_waters": 8, "hydrogen_bonds_taken_from_them": 5, "ωB97M-V_charge_on_them_e": 0.41, "B3LYP-D4_bonds_to_the_centre_Å": {"phenolic O of C₆H₄O₂": [1.981, 2.022], "H₂O": [2.066, 2.068, 2.12, 2.159]}, "ωB97M-V_chemical_potential_less_that_with_no_outer_waters_kJ_per_mol": -55.1}], "the_first_cluster's_B3LYP-D4_atoms_Å": "Ru 0.000 0.000 0.000; O -1.121 0.719 -1.522; C -1.367 2.028 -1.372; C -2.137 2.776 -2.275; C -2.340 4.141 -2.047; C -1.783 4.767 -0.922; C -1.016 4.030 -0.013; C -0.806 2.663 -0.235; O -0.070 1.889 0.593; H -2.564 2.278 -3.150; H -2.939 4.722 -2.753; H -1.948 5.834 -0.750; H -0.576 4.501 0.869; O 1.165 -0.718 1.669; O 0.064 -2.005 -0.686; O -1.735 -0.371 1.062; O 1.699 0.359 -1.120; H 1.692 -1.506 1.370; H 1.855 -0.081 2.000; H -0.174 -2.163 -1.639; H -0.458 -2.649 -0.131; H -1.570 -0.858 1.907; H -2.408 -0.925 0.556; H 2.581 0.101 -0.725; H 1.659 0.009 -2.055; O 0.725 2.115 -4.362; H 1.149 2.497 -5.145; H 1.156 2.556 -3.589; O 1.462 -0.377 -3.674; H 1.192 0.509 -4.044; H 2.286 -0.615 -4.125; O -3.389 -1.970 -0.222; H -2.843 -2.754 -0.023; H -3.200 -1.734 -1.168; O 2.563 -2.698 0.446; H 3.221 -2.028 0.167; H 1.838 -2.624 -0.207; O -0.384 -2.327 -3.311; H -0.106 -3.170 -3.700; H 0.290 -1.656 -3.589; O 1.915 3.032 -2.053; H 2.863 3.187 -2.184; H 1.865 2.160 -1.606; O -1.347 -3.629 0.906; H -1.059 -4.550 0.991; H -1.191 -3.211 1.783; O 3.210 0.887 2.326; H 2.859 1.810 2.180; H 3.605 0.870 3.211; O 2.034 3.176 1.673; H 1.221 2.734 1.310; H 1.718 3.727 2.406; O 3.996 -0.321 0.023; H 3.905 0.148 0.890; H 4.821 -0.008 -0.377; O -0.836 -1.953 3.058; H -0.935 -1.936 4.022; H 0.033 -1.540 2.849; O -2.778 -1.025 -2.701; H -2.231 -0.295 -2.308; H -2.091 -1.613 -3.076"}, {"species": "[Ru(C₆H₄O₂)(H₂O)₄]", "spin": "singlet", "spins_tried": ["singlet"], "coordination_number": 6, "shape": "octahedral", "opposite_each_other": ["H₂O and H₂O", "H₂O and phenolic O of C₆H₄O₂", "H₂O and phenolic O of C₆H₄O₂"], "bonds_to_the_centre": [{"donor": "phenolic O of C₆H₄O₂", "B3LYP-D4_lengths_Å": [2.063, 2.066], "ωB97M-V_bond_orders": [0.42, 0.42]}, {"donor": "H₂O", "B3LYP-D4_lengths_Å": [2.152, 2.159, 2.207, 2.209], "ωB97M-V_bond_orders": [0.28, 0.27, 0.23, 0.23]}], "ωB97M-V_charges_e": {"Ru": 0.87, "C₆H₄O₂": -1.45, "H₂O, on average": 0.15}, "most_positive_proton": {"on": "O", "ωB97M-V_charge_e": 0.431, "B3LYP-D4_bond_length_Å": 0.971}, "ωB97M-V_levels_eV": {"highest filled": -6.658, "lowest empty": 0.567}, "ωB97M-V_dipole_D": 15.3, "ωB97M-V_SMD_solvation_energy_kJ_per_mol": -205.4, "B3LYP-D4_zero_point_energy_kJ_per_mol": 487.8, "symmetry_number": 2, "searched": {"relaxations by the learned potential": 176, "constitutions ranked by DFT": 15, "forms that DFT began to relax": 9}, "other_forms": [{"form": "[Ru(C₆H₅O₂)(OH)(H₂O)₄]", "spin": "singlet", "shape": "octahedral", "donors": {"phenolic O of C₆H₅O₂": 1, "H₂O": 4, "OH": 1}, "the_ligands'_movable_protons_are_on": {"phenolic O": 1}, "free_energy_above_it_with_no_outer_waters_kJ_per_mol": {"ωB97M-V": 30.5, "PBE0-D3(BJ)": 31.5, "r²SCAN-D4": 32.0, "LC-ωPBE-D3(BJ)": 32.9}}], "B3LYP-D4_harmonic_wavenumbers_cm⁻¹": "67i 32i 34 40 84 105 106 113 113 137 149 168 180 226 263 301 314 333 338 358 366 469 499 500 516 537 541 553 580 607 620 625 643 655 665 747 751 796 855 869 927 968 1042 1105 1140 1225 1278 1281 1357 1466 1510 1589 1591 1592 1593 1607 1611 3151 3155 3167 3181 3718 3732 3743 3747 3788 3805 3815 3816", "B3LYP-D4_atoms_Å": "Ru 0.000 0.000 0.000; O -1.374 -0.475 -1.464; C -1.399 -1.802 -1.671; C -2.247 -2.401 -2.616; C -2.251 -3.793 -2.808; C -1.400 -4.602 -2.050; C -0.544 -4.020 -1.099; C -0.526 -2.631 -0.893; O 0.281 -2.047 0.006; H -2.909 -1.757 -3.204; H -2.921 -4.236 -3.551; H -1.395 -5.687 -2.191; H 0.127 -4.644 -0.500; O -1.519 -0.235 1.515; O -0.323 2.183 -0.031; O 1.504 0.178 -1.529; O 1.520 0.426 1.546; H 1.377 -0.066 2.371; H 1.090 0.126 -2.408; H -2.308 -0.673 1.151; H -1.260 2.434 -0.054; H 2.122 -0.572 -1.505; H 1.526 1.360 1.815; H 0.067 2.619 -0.807; H -1.847 0.601 1.884", "its_clusters_with_outer_waters": [{"hydrogen_bonds_given_to_the_outer_waters": 8, "hydrogen_bonds_taken_from_them": 7, "ωB97M-V_charge_on_them_e": 0.01, "B3LYP-D4_bonds_to_the_centre_Å": {"phenolic O of C₆H₄O₂": [2.092, 2.097], "H₂O": [2.156, 2.17, 2.182, 2.196]}, "ωB97M-V_chemical_potential_less_that_with_no_outer_waters_kJ_per_mol": -56.9}], "the_first_cluster's_B3LYP-D4_atoms_Å": "Ru 0.000 0.000 0.000; O -1.150 -0.608 -1.645; C -1.234 -1.958 -1.692; C -1.966 -2.620 -2.687; C -2.029 -4.021 -2.718; C -1.354 -4.771 -1.750; C -0.614 -4.120 -0.752; C -0.546 -2.720 -0.707; O 0.167 -2.071 0.241; H -2.485 -2.022 -3.440; H -2.606 -4.520 -3.501; H -1.396 -5.863 -1.768; H -0.075 -4.694 0.007; O -1.799 0.005 1.188; O -0.317 2.150 -0.318; O 1.797 -0.031 -1.217; O 1.309 0.479 1.679; H 1.041 0.078 2.548; H 1.539 -0.014 -2.167; H -2.391 0.705 0.832; H -1.287 2.328 -0.288; H 2.272 -0.886 -1.053; H 1.400 1.451 1.814; H 0.015 2.468 -1.201; H -1.654 0.267 2.133; O 3.091 2.405 -0.886; H 2.699 2.778 -0.072; H 2.734 1.490 -0.925; O 1.493 3.161 1.392; H 0.698 3.020 0.822; H 1.293 3.908 1.974; O -1.460 0.766 3.790; H -0.630 0.287 4.019; H -1.222 1.705 3.812; O -0.152 -2.987 2.681; H -0.020 -2.677 1.734; H 0.377 -3.794 2.762; O 3.454 -1.161 4.465; H 3.870 -0.452 4.979; H 3.699 -0.977 3.527; O 0.872 2.909 -2.612; H 1.739 2.837 -2.154; H 0.769 2.056 -3.090; O 2.774 -2.385 -0.282; H 3.242 -1.932 0.452; H 1.822 -2.401 0.008; O 0.755 -0.813 3.985; H 1.687 -0.940 4.280; H 0.467 -1.675 3.582; O 3.774 -0.703 1.756; H 2.935 -0.186 1.653; H 4.480 -0.115 1.449; O -3.025 2.105 -0.115; H -3.292 1.678 -0.974; H -3.704 2.760 0.104; O -3.302 0.726 -2.386; H -2.502 0.174 -2.134; H -4.042 0.102 -2.413; O 0.425 0.327 -3.536; H -0.282 -0.052 -2.935; H 0.399 -0.178 -4.361"}], "run_times": ["a search by a learned potential (OrbMol-v2, with a cheap continuum), with single points by B3LYP-D4 in C-PCM water in PySCF, 3 runs (3 to 31 atoms): 18 to 1,076 s each on 8 vCPUs (AMD EPYC, Intel Xeon).", "relaxation of the likeliest forms by B3LYP-D4 in C-PCM water, in PySCF, 4 runs (28 atoms): 536 to 2,343 s each on 16 vCPUs (AMD EPYC).", "a search by a learned potential (OrbMol-v2, with a cheap continuum), with single points and forces by B3LYP-D4 in C-PCM water in PySCF, 3 runs (28 to 31 atoms): 1,137 to 1,381 s each on 8 vCPUs (AMD EPYC).", "relaxation of the likeliest forms by B3LYP-D4 in C-PCM water, in PySCF (3 atoms): 17 s on 4 vCPUs (AMD EPYC).", "vibrations by B3LYP-D4 in C-PCM water, in PySCF, 2 runs (2 to 3 atoms): 5 to 7 s each on 4 vCPUs (AMD EPYC).", "def2-TZVPD single points in PySCF, in four functionals in SMD water, and in ωB97M-V also in C-PCM and a vacuum, 10 runs (2 to 25 atoms): 5 to 2,078 s each on 4 vCPUs (AMD EPYC, Intel Xeon).", "def2-TZVPD single points in PySCF, in four functionals in SMD water, and in ωB97M-V also in C-PCM and a vacuum, 5 runs (28 atoms): 840 to 1,180 s each on 8 vCPUs (AMD EPYC, Intel Xeon).", "vibrations by B3LYP-D4 in C-PCM water, in PySCF, 4 runs (25 to 28 atoms): 970 to 1,135 s each on 16 vCPUs (AMD EPYC).", "vibrations by B3LYP-D4 in C-PCM water, in PySCF (28 atoms): 955 s on 32 vCPUs (AMD EPYC).", "a search of outer waters by a learned potential (OrbMol-v2, with a cheap continuum), 3 runs (61 atoms): 1,532 to 2,029 s each on 32 vCPUs (AMD EPYC).", "relaxation with outer waters by B3LYP-D4 in C-PCM water, in PySCF, 2 runs (61 atoms): 1,789 to 4,050 s each on 32 vCPUs (AMD EPYC).", "def2-TZVPD single points in PySCF, in three functionals in SMD water, 3 runs (61 atoms): 1,438 to 1,841 s each on 32 vCPUs (AMD EPYC, Intel Xeon).", "vibrations with outer waters by B3LYP-D4 in C-PCM water, in PySCF, 8 runs (61 atoms): 1,682 to 3,956 s each on 32 vCPUs (AMD EPYC, Intel Xeon).", "relaxation of the likeliest forms by B3LYP-D4 in C-PCM water, in PySCF (28 atoms): 1,436 s on 8 vCPUs (AMD EPYC).", "relaxation with outer waters by B3LYP-D4 in C-PCM water, in PySCF (61 atoms): 1,045 s on 16 vCPUs (AMD EPYC).", "relaxation by B3LYP-D4 in C-PCM water, in PySCF (2 atoms): 17 s on 4 vCPUs (AMD EPYC)."]}